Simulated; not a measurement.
{"formula": "TiPdPtZn", "space_group": "F-43m", "property": "Bader charges", "method": {"name": "r²SCAN, with Bader's analysis of the density", "program": "our DFT code", "known_error": "In our tests on over 100 crystals, our DFT code's and VASP's mean charges of an element differed by 0.01 e in the median, and by about 0.3 e at most, in perchlorates, where our DFT code's match a calculation with all the electrons."}, "notes": ["A Bader charge is not an oxidation state: in a salt it's usually smaller, and in an alloy it also counts how the atoms share the space.", "Our own script averages the atoms' charges, and gives any maximum of the density on a bond between two like atoms of a non-metal or metalloid to those atoms.", "Electrons between the atoms, as in an electride, count as an atom's unless the density has a maximum there.", "The values leave out spin–orbit coupling."], "values": {"mean_charges_e": {"Ti": 1.6, "Pd": -0.68, "Pt": -1.33, "Zn": 0.42}, "mean_basin_volumes_Å3": {"Ti": 9.3, "Pd": 17.4, "Pt": 21.1, "Zn": 11.4}}, "structure": {"cell": {"a": 6.185}, "sites": [["Ti", "4a", 0, 0, 0], ["Pd", "4c", 0.25, 0.25, 0.25], ["Pt", "4d", 0.75, 0.75, 0.75], ["Zn", "4b", 0.5, 0.5, 0.5]], "relaxed_in": "r²SCAN", "starting_structure": "a calculated one from the Alexandria database"}, "ground_state": {"method": "r²SCAN", "program": "our DFT code", "energy_above_hull_meV_per_atom": 53, "magnetic_order": "none"}, "run_times": {"this_property": ["Our DFT code, r²SCAN single point with Bader charges (4 atoms, 15×15×15 k-mesh): 22 s on 4 vCPUs (Intel Xeon)."]}}